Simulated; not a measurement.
{"formula": "Ru2TaAl", "space_group": "P4/mmm", "property": "electric field gradients and quadrupole couplings", "method": {"name": "r²SCAN", "program": "dft", "known_error": "In our tests on 74 crystals, 83 quadrupole couplings of various elements lay typically 10% from the measured ones, and within 25% four times in five, though small ones can be far off."}, "notes": ["The gradients are for atoms at rest. Vzz is the tensor's principal value of largest size. A coupling is the size of eQVzz/h, for the isotope's tabulated quadrupole moment Q (Stone, IAEA, INDC(NDS)-0833, 2021).", "Spin–orbit coupling is left out, which can move the gradients at and beside Ta. In our tests it moved some heavy elements' by next to nothing, and Bi's in Bi₂Se₃ by over half."], "caution": "Some of these results are doubtful; see the notes after them.", "values": {"sites": {"Ru": {"Vzz_1e21_V_per_m2": -3.43, "asymmetry": 0.03, "isotope": "101Ru", "quadrupole_coupling_size_MHz": 38.1, "highest_NQR_line_MHz": 11.4}, "Ta": {"Vzz_1e21_V_per_m2": -5.03, "asymmetry": 0.0, "isotope": "181Ta", "quadrupole_coupling_size_MHz": 386, "highest_NQR_line_MHz": 82.6}, "Al": {"Vzz_1e21_V_per_m2": 0.85, "asymmetry": 0.0, "Vzz_axis": "along c", "isotope": "27Al", "quadrupole_coupling_size_MHz": 3.02, "highest_NQR_line_MHz": 0.905}}}, "structure": {"cell": {"a": 4.31, "c": 3.123}, "sites": [["Ru", "2e", 0, 0.5, 0.5], ["Ta", "1a", 0, 0, 0], ["Al", "1c", 0.5, 0.5, 0]], "relaxed_in": "r²SCAN", "starting_structure": "a calculated one from the Open Quantum Materials Database"}, "ground_state": {"method": "r²SCAN", "program": "dft", "energy_above_hull_meV_per_atom": 77, "magnetic_order": "none"}, "notes_on_the_results": {"notes": ["By Löwdin's projections, Al's p orbital along the axis of Vzz holds 0.71 electrons, and the two across it 0.83 each on average. These counts move charge from anions to cations, so they compare only between sites with like neighbours, and to about 0.03 electron. In our tests an imbalance of under 0.2 electron followed the gradient poorly.", "At Ru and Ta, a coarser mesh of k-points may change the gradient by up to a quarter, or by 0.04 × 10²¹ V/m² where it is small.", "The remaining notes are on the crystal's structure and ground state.", "The crystal lies 77 meV per atom above another structure of this formula, one from the Materials Project in space group Fm-3m."]}, "run_times": {"this_property": ["r²SCAN single point with electric field gradients (4 atoms, 16,900 k-points): 6 s on 16 vCPUs (AMD EPYC).", "r²SCAN single point with electric field gradients (4 atoms, 6,656 k-points): 27 s on 4 vCPUs (Intel Xeon).", "r²SCAN single point (4 atoms, 3,630 k-points): 21 s on 4 vCPUs (Intel Xeon).", "Together these used 4.8 vCPU-minutes."]}}